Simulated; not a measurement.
{"material": "amorphous SiO₂/largely crystalline HfO₂ with an oxide layer of 75% Sr and 25% Nb", "family": "dipole layers between amorphous silica and largely crystalline hafnia", "design": {"dopant": "Nb", "codopant": "Sr", "share": 75}, "added_cations_1e14_per_cm2": {"Nb": 1.81, "Sr": 5.44}, "method": "Learned potentials made this structure. NEP89 quenched the two films, and PET-MAD relaxed them, and then, with every mass set to 25 u, melted the middle of the stack at 5000 K, held it at 3200 K for 4.5 ps, cooled it to 1400 K in 9 ps and then to 100 K, and relaxed it. r²SCAN at 500 eV (PAW, Γ point, dipole correction) then relaxed it for up to 12 steps, towards 0.12 eV/Å. Atoms tagged 0 stayed where the potentials put them, and those tagged 2 moved as one body. The undoped stacks' and crystalline oxides' values were calculated beforehand in the DFT code, with the same PAW files. A threshold shift is the vacuum step of a blank, which is the same stack with a layer of HfO₂, less this stack's.", "check_against_measurements": "This method missed its check: for six elements, differences between mean shifts were 0.32 V off, where 0.25 was allowed and predicting no change gives 0.44. That supports a large change's direction, and not its size. The other quantities are unchecked. No measured shift was compared for Nb. Measured with Sr alone, in other stacks: the most negative of five caps of unknown dose (Kirsch et al., Applied Physics Letters, 2008), whose shifts were 0.25 to 0.6 V in size (Sivasubramani et al., VLSI Symposium 2007).", "limits": "There is no silicon channel, gate metal or fixed charge, and the layer was put at the interface by hand. The potentials have no explicit long-range electrostatics. PET-MAD's energies favour large dipoles more than r²SCAN's do, so it probably exaggerates differences between layers. The slab's free faces can set its gap. The melt's height is fixed by an assumed volume for each oxide, which the added thickness mostly repeats.", "note": "This is one small glass. Its step scatters from glass to glass by 0.6 to 1.2 V, depending on the layer, so only the mean of many is a prediction. A state's shares are as the DFT code divides it among the atoms, and another division would give other shares.", "zero_of_the_shifts": "The blank only adds HfO₂ to HfO₂, which should shift nothing, yet its vacuum step lies 0.26 ± 0.05 V from that of the stack with no layer, for an unknown cause. So the zero of these shifts is unsure by about that much, and those from the blank were mostly more negative than the measured ones.", "threshold_shift_of_all_cells_V": {"mean": -0.974, "standard_error": 0.083, "cells": 128, "mean_from_the_stack_with_no_layer": -0.709}, "r2SCAN": {"vacuum_step_hafnia_less_silica_eV": -2.562, "slab_gap_eV": 2.674, "highest_filled_state_shares": {"Si": 0.03, "O": 0.93, "Hf": 0.0, "Sr": 0.04, "Nb": 0.0}, "lowest_empty_state_shares": {"Si": 0.0, "O": 0.4, "Hf": 0.6, "Sr": 0.0, "Nb": 0.01}, "threshold_shift_V": 1.054, "largest_force_left_eV_per_angstrom": 1.068, "dopants": {"Nb": {"effective_coordination_number": 3.65, "oxygen_bond_angstrom": 1.865, "share_of_its_oxygens_on_Si": 0.25, "share_of_its_oxygens_on_Hf": 0.5}, "Sr": {"effective_coordination_number": 5.03, "oxygen_bond_angstrom": 2.503, "share_of_its_oxygens_on_Si": 0.65, "share_of_its_oxygens_on_Hf": 0.35}}, "Si_O_Si_bridges": 42, "oxygens_on_one_Si": 12, "O_O_bonds": 0}, "structure_from_the_learned_potentials": {"cell_angstrom": [10.5, 10.5, 30.0], "elements": "Si O O O O O O Si O Si O O Si O Si Si O O O O O O O Si O Si Si Si O Si O O Si O Si O O O Si Si O O O O O O Si Si O O O O O O Si Si O O O O O Si Si O O O O Si O Si O Si O Hf Hf O Hf Hf Hf O O Hf Hf O O Hf Hf O Hf O O O O O O O Hf O Hf Hf O O O Hf O O O O O O Hf O O Hf O O O Hf O O O Hf O O O Hf O Hf O O O O O O O Hf Hf O Hf Hf O O O O O O Sr Sr Sr O Sr Nb Sr O Sr O O O Nb O O O O", "tags": "0001010101010001011001101010100111000001011010011110001100101100101111101222212122212212112121222111122122112211111112222221122111212121122121111111111111111111111", "positions_angstrom": [[4.192, 7.309, 6.596], [10.113, 2.678, 7.272], [5.676, 0.878, 5.474], [2.435, 5.549, 11.312], [7.445, 2.252, 6.98], [5.342, 4.628, 12.015], [2.158, 2.069, 6.751], [5.875, 7.987, 12.329], [2.629, 6.923, 6.368], [1.216, 0.172, 14.475], [1.363, 6.406, 8.697], [1.4, 6.923, 13.434], [7.486, 5.762, 8.93], [6.693, 7.176, 8.817], [5.198, 10.013, 6.293], [8.371, 0.331, 10.121], [8.448, 8.192, 6.73], [7.487, 5.097, 10.387], [2.873, 4.69, 13.692], [10.499, 6.681, 6.329], [5.989, 3.708, 5.606], [3.568, 3.288, 10.695], [10.436, 6.559, 10.918], [3.377, 1.341, 7.546], [0.261, 4.573, 12.907], [1.363, 6.176, 7.069], [0.099, 1.103, 11.81], [5.959, 2.256, 6.356], [6.732, 9.294, 12.763], [1.162, 3.162, 7.432], [6.44, 9.789, 7.314], [8.016, 4.349, 12.807], [1.322, 6.848, 10.249], [9.785, 0.047, 10.89], [8.837, 1.728, 7.577], [5.156, 6.067, 6.237], [8.263, 9.516, 9.133], [6.666, 4.734, 7.976], [5.213, 7.354, 9.434], [9.471, 3.633, 13.125], [4.788, 8.552, 5.69], [4.708, 0.596, 12.184], [4.613, 5.869, 9.924], [4.737, 2.256, 7.456], [7.21, 0.684, 11.169], [1.644, 3.34, 8.988], [6.424, 5.077, 6.382], [6.263, 0.401, 12.534], [2.073, 8.196, 10.485], [0.437, 0.064, 13.025], [1.513, 1.645, 11.19], [8.926, 6.031, 8.247], [8.643, 1.626, 9.184], [3.774, 10.405, 6.962], [9.562, 3.617, 16.12], [6.934, 5.162, 11.906], [4.245, 7.67, 8.194], [7.83, 5.786, 5.882], [5.327, 8.275, 10.754], [1.404, 4.589, 6.746], [9.447, 2.992, 14.624], [1.676, 5.433, 12.947], [8.938, 6.659, 6.736], [8.978, 0.225, 6.964], [9.161, 8.163, 14.95], [2.813, 1.052, 9.044], [2.077, 1.507, 14.576], [2.403, 2.334, 10.01], [9.644, 2.34, 12.149], [3.984, 4.862, 11.022], [6.967, 6.747, 12.312], [8.029, 9.513, 7.522], [7.771, 9.679, 20.816], [9.609, 1.574, 24.099], [4.362, 9.408, 22.998], [0.863, 7.968, 24.523], [6.11, 1.572, 24.1], [0.772, 3.067, 18.915], [9.609, 6.824, 24.098], [4.338, 9.747, 20.839], [2.611, 8.291, 22.706], [7.859, 9.41, 23.001], [2.611, 6.82, 24.095], [6.701, 4.827, 18.59], [0.857, 5.528, 24.465], [0.86, 4.157, 22.997], [9.594, 5.681, 20.469], [7.855, 5.53, 24.472], [2.568, 0.625, 20.42], [0.918, 9.658, 20.898], [7.862, 2.722, 24.525], [9.597, 4.464, 18.918], [6.111, 3.043, 22.71], [2.591, 4.353, 18.749], [7.862, 7.972, 24.526], [4.36, 7.969, 24.524], [7.859, 4.16, 23.0], [0.696, 6.822, 20.29], [7.65, 8.645, 18.982], [6.053, 0.716, 20.424], [0.634, 8.066, 17.258], [2.611, 3.04, 22.704], [4.358, 2.719, 24.524], [4.358, 8.685, 18.842], [7.856, 0.281, 24.474], [9.598, 0.321, 22.514], [4.504, 2.245, 16.798], [8.244, 7.202, 17.61], [0.863, 2.719, 24.523], [2.606, 0.316, 22.513], [2.536, 5.573, 20.33], [7.831, 4.379, 20.877], [6.287, 5.788, 15.838], [4.184, 2.929, 18.577], [4.453, 4.827, 20.677], [4.203, 8.752, 16.95], [9.676, 9.333, 19.084], [0.861, 9.407, 22.997], [9.609, 8.295, 22.71], [6.106, 0.32, 22.514], [0.857, 0.278, 24.467], [4.36, 4.158, 22.997], [2.607, 5.566, 22.512], [9.555, 1.8, 18.814], [2.958, 7.271, 19.37], [6.111, 6.821, 24.099], [6.104, 5.569, 22.512], [6.303, 5.772, 20.353], [0.821, 1.674, 20.548], [8.083, 6.958, 20.33], [4.361, 0.278, 24.47], [8.049, 9.747, 17.148], [6.112, 8.294, 22.71], [7.886, 1.676, 20.678], [9.598, 5.57, 22.513], [7.975, 3.082, 19.155], [9.601, 0.466, 20.393], [9.61, 3.045, 22.71], [2.611, 1.571, 24.097], [1.066, 8.432, 19.175], [4.36, 5.527, 24.468], [5.857, 7.41, 19.308], [8.121, 3.268, 16.948], [0.888, 4.339, 20.824], [4.582, 7.738, 13.193], [2.232, 9.431, 14.6], [4.082, 2.593, 13.709], [2.941, 0.366, 16.637], [3.272, 7.24, 15.114], [9.254, 5.214, 15.925], [3.037, 9.38, 12.163], [9.634, 8.976, 16.424], [9.761, 7.972, 12.614], [6.044, 9.988, 18.823], [6.778, 1.192, 16.272], [4.254, 1.817, 20.395], [6.523, 1.254, 13.881], [0.112, 10.496, 15.713], [7.628, 5.55, 16.913], [0.382, 3.205, 16.922], [2.455, 1.84, 18.608], [2.535, 9.812, 18.863], [6.174, 2.216, 18.884]]}, "structure_after_r2SCAN": {"cell_angstrom": [10.5, 10.5, 30.0], "elements": "Si O O O O O O Si O Si O O Si O Si Si O O O O O O O Si O Si Si Si O Si O O Si O Si O O O Si Si O O O O O O Si Si O O O O O O Si Si O O O O O Si Si O O O O Si O Si O Si O Hf Hf O Hf Hf Hf O O Hf Hf O O Hf Hf O Hf O O O O O O O Hf O Hf Hf O O O Hf O O O O O O Hf O O Hf O O O Hf O O O Hf O O O Hf O Hf O O O O O O O Hf Hf O Hf Hf O O O O O O Sr Sr Sr O Sr Nb Sr O Sr O O O Nb O O O O", "tags": "0001010101010001011001101010100111000001011010011110001100101100101111101222212122212212112121222111122122112211111112222221122111212121122121111111111111111111111", "positions_angstrom": [[4.192, 7.309, 6.596], [10.113, 2.678, 7.272], [5.676, 0.878, 5.474], [2.287, 5.643, 11.039], [7.445, 2.252, 6.98], [5.574, 4.47, 11.987], [2.158, 2.069, 6.751], [5.874, 8.001, 12.246], [2.629, 6.923, 6.368], [1.456, 0.416, 14.324], [1.363, 6.406, 8.697], [1.542, 6.784, 13.455], [7.486, 5.762, 8.93], [6.693, 7.176, 8.817], [5.198, 10.013, 6.293], [8.412, 0.324, 10.103], [8.448, 8.192, 6.73], [7.593, 5.065, 10.355], [3.329, 4.736, 12.883], [10.499, 6.681, 6.329], [5.989, 3.708, 5.606], [3.616, 3.328, 10.662], [10.289, 6.263, 10.953], [3.377, 1.341, 7.546], [0.57, 4.374, 12.915], [1.363, 6.176, 7.069], [0.122, 1.195, 11.737], [5.959, 2.256, 6.356], [6.713, 9.278, 12.786], [1.162, 3.162, 7.432], [6.44, 9.789, 7.314], [8.229, 4.5, 12.812], [1.127, 6.716, 10.259], [9.846, 0.078, 10.857], [8.837, 1.728, 7.577], [5.156, 6.067, 6.237], [8.263, 9.516, 9.133], [6.666, 4.734, 7.976], [5.213, 7.354, 9.434], [9.62, 3.665, 13.008], [4.788, 8.552, 5.69], [4.798, 0.626, 12.168], [4.652, 5.957, 10.165], [4.737, 2.256, 7.456], [7.269, 0.645, 11.162], [1.644, 3.34, 8.988], [6.424, 5.077, 6.382], [6.345, 0.376, 12.508], [1.459, 8.224, 10.684], [0.394, 0.32, 13.07], [1.576, 1.656, 11.165], [8.926, 6.031, 8.247], [8.643, 1.626, 9.184], [3.774, 10.405, 6.962], [9.992, 3.678, 15.883], [7.064, 5.171, 11.868], [4.245, 7.67, 8.194], [7.83, 5.786, 5.882], [5.337, 8.414, 10.666], [1.404, 4.589, 6.746], [9.622, 2.932, 14.486], [1.792, 5.434, 12.67], [8.938, 6.659, 6.736], [8.978, 0.225, 6.964], [9.726, 8.438, 14.76], [2.813, 1.052, 9.044], [2.391, 1.703, 14.371], [2.455, 2.384, 10.0], [9.642, 2.447, 11.934], [4.006, 4.868, 11.258], [6.937, 6.764, 12.202], [8.029, 9.513, 7.522], [8.294, 9.898, 20.55], [10.117, 1.818, 23.844], [4.869, 9.651, 22.743], [1.37, 8.212, 24.267], [6.618, 1.816, 23.844], [1.248, 3.275, 18.662], [10.117, 7.067, 23.842], [4.842, 9.982, 20.595], [3.119, 8.535, 22.45], [8.367, 9.654, 22.746], [3.119, 7.064, 23.84], [7.244, 5.071, 18.365], [1.365, 5.772, 24.209], [1.368, 4.401, 22.741], [10.096, 5.914, 20.205], [8.363, 5.774, 24.216], [3.062, 0.86, 20.177], [1.418, 9.892, 20.65], [8.369, 2.966, 24.27], [10.098, 4.687, 18.658], [6.618, 3.287, 22.454], [3.07, 4.593, 18.479], [8.369, 8.216, 24.27], [4.868, 8.213, 24.268], [8.367, 4.404, 22.744], [1.198, 7.048, 20.03], [8.139, 8.846, 18.747], [6.527, 0.949, 20.172], [1.248, 8.246, 17.008], [3.118, 3.284, 22.449], [4.866, 2.963, 24.268], [4.855, 8.926, 18.54], [8.363, 0.525, 24.218], [10.106, 0.565, 22.259], [4.93, 2.483, 16.553], [8.945, 7.398, 17.459], [1.371, 2.963, 24.268], [3.114, 0.56, 22.258], [3.033, 5.802, 20.071], [8.339, 4.612, 20.634], [6.964, 6.083, 15.642], [4.65, 3.162, 18.33], [4.955, 5.065, 20.411], [4.59, 9.019, 16.674], [10.214, 9.566, 18.788], [1.369, 9.651, 22.742], [10.117, 8.539, 22.455], [6.613, 0.564, 22.258], [1.365, 0.522, 24.211], [4.868, 4.402, 22.741], [3.115, 5.81, 22.257], [10.034, 2.021, 18.587], [3.482, 7.504, 19.141], [6.618, 7.064, 23.843], [6.612, 5.813, 22.256], [6.813, 6.017, 20.092], [1.31, 1.908, 20.303], [8.564, 7.185, 20.122], [4.869, 0.522, 24.214], [8.481, 9.865, 16.936], [6.619, 8.537, 22.455], [8.366, 1.89, 20.443], [10.106, 5.814, 22.257], [8.45, 3.3, 18.939], [10.098, 0.684, 20.134], [10.118, 3.288, 22.455], [3.118, 1.815, 23.841], [1.593, 8.657, 18.928], [4.868, 5.771, 24.213], [6.365, 7.63, 18.986], [8.584, 3.467, 16.784], [1.382, 4.575, 20.573], [4.522, 7.747, 13.02], [2.414, 9.62, 14.258], [4.48, 2.653, 13.56], [3.315, 0.61, 16.379], [3.27, 7.531, 15.036], [9.784, 5.281, 15.634], [3.11, 9.444, 11.811], [10.146, 9.156, 16.287], [10.128, 8.122, 12.376], [6.518, 10.225, 18.569], [7.219, 1.34, 16.078], [4.74, 2.055, 20.163], [6.68, 1.278, 13.8], [0.577, 10.768, 15.754], [8.258, 5.765, 16.717], [0.842, 3.316, 16.658], [2.938, 2.069, 18.375], [3.042, 10.049, 18.622], [6.644, 2.454, 18.641]]}, "run_times": ["melt and quench of 2 cells with the learned potential PET-MAD, 64 runs (163 atoms): 3,030 to 8,620 s each on 4 vCPUs (AMD EPYC, Intel Xeon).", "r²SCAN relaxation, 128 runs (163 atoms): 146 to 1,236 s each on 16 vCPUs (AMD EPYC, Intel Xeon).", "HSE06 single point, 4 runs (163 atoms): 432 to 804 s each on 16 vCPUs (AMD EPYC)."]}